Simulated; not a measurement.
{"formula": "AgCuPdF6", "space_group": "P4_2nm", "property": "a calculation that gave no result", "of": {"calculation": "magnetocrystalline anisotropy", "settings": {"functional": "r2SCAN", "self-consistent": false}}, "method": {"name": "magnetocrystalline anisotropy, for the crystal as relaxed in r²SCAN+U (U = 3 eV on Cu)", "program": "dft"}, "notes": ["The remaining notes are on the crystal's structure and ground state.", "r²SCAN+U can choose the wrong magnetic order, or give one to a crystal that really has none."], "caution": "The crystal's structure or ground state is in some doubt; see the notes after the results.", "structure": {"cell": {"a": 4.838, "c": 10.147}, "sites": [["Ag", "2a", 0, 0, 0], ["Cu", "2a", 0, 0, 0.3339], ["Pd", "2a", 0, 0, 0.6729], ["F", "4c", 0.1864, 0.1864, 0.5043], ["F", "4c", 0.2047, 0.2047, 0.1821], ["F", "4c", 0.223, 0.223, 0.8247]], "relaxed_in": "r²SCAN+U (U = 3 eV on Cu)", "starting_structure": "a calculated one from the Alexandria database"}, "ground_state": {"method": "r²SCAN+U", "program": "dft", "energy_above_hull_meV_per_atom": 65, "magnetic_order": "ferrimagnetic"}, "notes_on_the_results": {"notes": ["The anisotropy is not settled, since the spins' response to spin–orbit coupling could not be solved.", "The remaining notes are on the crystal's structure and ground state.", "The crystal comes out as a metal with its U, which suits insulators: a U favours moments, and an order of charges or orbitals that would open a gap can be missed."]}, "run_times": {"this_calculation": ["r²SCAN single point with force-theorem magnetic anisotropy, stopped by an error (18 atoms, 216 k-points, spin-polarised): 82 s on 16 vCPUs (AMD EPYC)."]}}